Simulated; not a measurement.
{"formula": "CuCoV4O12", "space_group": "P1", "property": "a calculation that gave no result", "of": {"calculation": "the dielectric response"}, "method": {"name": "the dielectric response, for the crystal as relaxed in r²SCAN+U (U = 2.3 eV on Co and 1 eV on V)", "program": "dft"}, "notes": ["Perturbation theory here doesn't take r²SCAN+U with spin. So this calculation moves atoms for the vibrations and the Born charges, and takes the electronic permittivity from HSE06, or failing that from PBEsol. It also repeats the whole in PBEsol, for comparison.", "The remaining notes are on the crystal's structure and ground state.", "r²SCAN binds monovalent Cu in oxides too weakly against divalent Cu and the metal, by about 0.1 eV for each Cu atom in our test against measurement. So it makes Cu₂O unstable against CuO and Cu, though the real one is stable.", "r²SCAN+U can choose the wrong magnetic order, or give one to a crystal that really has none.", "With a U, an order of the d orbitals can distort a crystal far more than it really does."], "caution": "The crystal's structure or ground state is in some doubt; see the notes after the results.", "structure": {"cell": {"a": 5.845, "b": 6.562, "c": 6.577, "alpha": 83.76, "beta": 76.05, "gamma": 75.6}, "sites": [["Cu", "1a", 0, 0, 0], ["Co", "1a", 0.5035, 0.8359, 0.1631], ["V", "1a", 0.0143, 0.5289, 0.8769], ["V", "1a", 0.4853, 0.3073, 0.2942], ["V", "1a", 0.5182, 0.7083, 0.6917], ["V", "1a", 0.9916, 0.1203, 0.4715], ["O", "1a", 0.023, 0.2927, 0.9972], ["O", "1a", 0.1, 0.9509, 0.2739], ["O", "1a", 0.1917, 0.2873, 0.4383], ["O", "1a", 0.3063, 0.5448, 0.7362], ["O", "1a", 0.4227, 0.8832, 0.8756], ["O", "1a", 0.4676, 0.5412, 0.1719], ["O", "1a", 0.5276, 0.833, 0.4597], ["O", "1a", 0.5855, 0.1239, 0.1181], ["O", "1a", 0.6995, 0.2656, 0.4555], ["O", "1a", 0.8141, 0.5635, 0.7085], ["O", "1a", 0.9012, 0.7262, 0.0472], ["O", "1a", 0.983, 0.9986, 0.7068]], "relaxed_in": "r²SCAN+U (U = 2.3 eV on Co and 1 eV on V)", "starting_structure": "a calculated one from the Alexandria database"}, "ground_state": {"method": "r²SCAN+U", "program": "dft", "energy_above_hull_meV_per_atom": 9, "magnetic_order": "antiferromagnetic", "kind_of_order_is_decided_in_this_method": false}, "notes_on_the_results": {"notes": ["It was stopped before it finished.", "The remaining notes are on the crystal's structure and ground state.", "The crystal's structure is within 0.1 Å of space group C2.", "The crystal's relaxation began in space group C2 with 18 atoms in the primitive cell, and didn't keep that symmetry.", "The magnetic order is undecided, since the lowest states are too close to rank with confidence.", "The gap depends on the order: in r²SCAN+U and on the same k-points, another state, with a net moment of 4.0 μB per formula unit, has a gap that is 0.08 eV narrower.", "The crystal has moments on Cu, which has no U, and in our tests on such compounds the gap in r²SCAN+U was typically a third of HSE06's."]}, "run_times": {"this_calculation": ["r²SCAN+U finite-difference Γ-point phonons with their ground state, unfinished (36 atoms, 60 k-points, spin-polarised): 7.8 h on 16 vCPUs (Intel Xeon)."]}}